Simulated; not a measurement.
{"formula": "Ba2P2O7", "space_group": "Pnma", "property": "elastic stiffness", "method": {"name": "r²SCAN, from the stresses under strains of about 1% with the atoms relaxed, at 0 K", "program": "dft", "known_error": "In our tests of r²SCAN on semiconductors and insulators without moments, the bulk modulus was typically 6% from the measured one (167 crystals), and the shear modulus 4%, mostly too high (57)."}, "notes": ["The constants are the independent ones, in Voigt's notation, with x along a and y in the plane of a and b.", "The first three moduli are a polycrystal's, as Hill's means of Reuss's and Voigt's bounds, and they give the sound speeds and the Debye temperature. The hydrostatic bulk modulus is a single crystal's, in the limit of zero pressure. The minimum conductivity is Cahill's estimate of what vibrations alone would carry in the same solid fully disordered, at high temperature, and isn't the crystal's.", "An elastically stable crystal can still have unstable vibrations.", "The remaining notes are on the crystal's structure and ground state.", "The gap in r²SCAN is typically 20 to 30% too narrow, by our tests."], "caution": "The crystal's structure or ground state is in some doubt; see the notes after the results.", "structure": {"cell": {"a": 9.314, "b": 5.622, "c": 13.87}, "sites": [["Ba", "4c", 0.1389, 0.25, 0.0826], ["Ba", "4c", 0.1582, 0.25, 0.7545], ["P", "4c", 0.0472, 0.25, 0.3147], ["P", "4c", 0.2814, 0.25, 0.4569], ["O", "4c", 0.1173, 0.25, 0.4213], ["O", "4c", 0.2736, 0.25, 0.5666], ["O", "4c", 0.3865, 0.25, 0.1687], ["O", "8d", 0.0963, 0.0258, 0.2623], ["O", "8d", 0.1443, 0.5266, 0.919]], "relaxed_in": "r²SCAN", "starting_structure": "a measured one from the Crystallography Open Database"}, "values": {"bulk_modulus_GPa": 58.8, "shear_modulus_GPa": 28.3, "young_modulus_GPa": 73.1, "poisson_ratio": 0.29, "elastically_stable": true, "elastic_constants_GPa": {"C11": 111, "C12": 36.5, "C13": 41.1, "C22": 101, "C23": 38.5, "C33": 87.4, "C44": 27.8, "C55": 24.0, "C66": 29.5}, "density_g_per_cm3": 4.1, "hydrostatic_bulk_modulus_GPa": 58.6, "bulk_modulus_bounds_GPa": [58.6, 59.1], "shear_modulus_bounds_GPa": [28.0, 28.5], "universal_anisotropy_index": 0.09, "bulk_over_shear_modulus": 2.08, "young_moduli_along_x_y_z_GPa": [87.5, 80.5, 65.2], "linear_compressibilities_along_x_y_z_per_TPa": [4.66, 5.62, 6.77], "longitudinal_sound_speed_km_per_s": 4.85, "transverse_sound_speed_km_per_s": 2.62, "mean_sound_speed_km_per_s": 2.93, "debye_temperature_K": 342, "minimum_lattice_thermal_conductivity_W_per_m_K": 0.87}, "measured": ["Measured: density 3.9 g/cm³ (orthorhombic, 293 K)."], "ground_state": {"method": "r²SCAN", "program": "dft", "energy_above_hull_meV_per_atom": 0, "magnetic_order": "none"}, "notes_on_the_results": {"notes": ["The remaining notes are on the crystal's structure and ground state.", "Learned potentials relaxed some other structures of this formula and put them higher, and DFT didn't calculate them, so one may still be lower."]}, "run_times": {"this_property": ["r²SCAN relaxation in a fixed cell for the elastic constants, 7 runs (44 atoms, 36 k-points): from 22 s (2 steps) to 77 s (6 steps) on 16 vCPUs (AMD EPYC), summing to 6.4 min."]}}